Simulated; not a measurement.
{"material": "amorphous Tm₀.₆Al₀.₄O₀.₉₁N₀.₃₉ on InGaAs₂", "family": "amorphous insulators on silicon, germanium and other cubic channels", "design": {"channel": "InGaAs2", "host": "Tm", "guest": "Al", "share": 0.4, "nitrogen": 0.3}, "what": "one cell of amorphous Tm₀.₆Al₀.₄O₀.₉₁N₀.₃₉", "formula": "Al20Tm30N20O45", "method": "Quenched from the melt with the learned potential PET-MAD, which also gave the vibrations, and relaxed with its cell in r²SCAN (our DFT code). The gap with vibrations is from one snapshot, so its difference from the gap at rest is noisy. A gap is at Γ. It passes over one filled level for every 20 anions, and up to as many empty ones that are spread over fewer than ten atoms. The optical permittivity is from r²SCAN in VASP.", "check_against_measurements": {"summary": "This method failed its check, against internal photoemission from one group on 12 channels and photoemission from seven groups on silicon. Between channels, a change in the insulator's conduction edge over the channel's valence edge was 0.68 eV off (root mean square), where 0.5 was allowed and predicting no change gives 0.70. A change of insulator was 0.69 eV off for electrons, against 0.64, and 0.87 for holes, against 0.92. Without silica, both were about twice as far off as predicting no change. Against internal photoemission, the conduction edges of insulators other than silica lay 0.5 eV too low on silicon, on average, and 0.5 eV too high on germanium. Barriers for holes were 0.7 eV too high on average, and Al₂O₃'s and HfO₂'s on silicon 0.9 to 2.3 eV too high. Nine of the alloy channels weren't compared, SiGe among them. The channel's gap, which the barrier for electrons subtracts, is unchecked, as are the density, the permittivity and the bonds.", "properties": {}}, "known_limit": "Where our DFT code holds a lanthanide's 4f shell in the core, it uses pslibrary's PAW files with an added f projector. That projector was set by agreement with VASP, so a repeat in VASP isn't wholly independent.", "caveats": ["The learned potential treated Tm as Lu. DFT has Tm with its 4f shell in the core, so the edges leave out any 4f levels.", "By our own rule, a cell is partly crystallised if its cations' strongest Bragg peak is over half a perfect crystal's. Glassy ones have 0.15 to 0.4 of it, and some lie between.", "The hybrid's gaps of these glasses can miss those of real films by about 2 eV either way. Silica's is 9.9 eV against a measured 8.9 (Afanas'ev and Stesmans, 2000)."], "quench_ps": 13.8, "partly_crystallised": false, "density_g_cm3": 6.978, "optical_permittivity_zz": 3.977, "gap_ev": {"r2scan": 2.905, "hse06": 3.71, "dielectric_dependent_pbe0": 4.445, "dielectric_dependent_pbe0_with_vibrations": 4.205}, "cations": {"Al": {"anions_around": 4.2, "median_bond_angstrom": 1.824}, "Tm": {"anions_around": 5.933, "median_bond_angstrom": 2.258}}, "largest_force_left_ev_angstrom": 0.029, "structure_from_learned_potential": {"lattice_angstrom": [[11.612, 0.0, 0.0], [0.0, 11.612, 0.0], [0.0, 0.0, 11.612]], "sites_fractional": [["N", 0.1896, 0.3669, 0.9184], ["Tm", 0.8883, 0.445, 0.4174], ["Tm", 0.8423, 0.5836, 0.9274], ["O", 0.0389, 0.5628, 0.5724], ["Tm", 0.5869, 0.489, 0.9048], ["N", 0.6465, 0.8947, 0.0776], ["Tm", 0.4129, 0.8347, 0.5517], ["Al", 0.5017, 0.4057, 0.3855], ["O", 0.74, 0.0982, 0.8969], ["N", 0.6157, 0.6619, 0.2161], ["N", 0.8767, 0.9634, 0.7647], ["O", 0.3636, 0.8895, 0.1722], ["O", 0.3008, 0.6542, 0.2842], ["O", 0.4731, 0.7072, 0.7066], ["N", 0.1624, 0.6286, 0.7576], ["Tm", 0.4799, 0.1634, 0.5616], ["Tm", 0.6575, 0.2077, 0.3436], ["O", 0.501, 0.0143, 0.8928], ["O", 0.2395, 0.9012, 0.892], ["Tm", 0.6487, 0.9533, 0.4868], ["Tm", 0.2284, 0.2941, 0.3288], ["Al", 0.8643, 0.8615, 0.6454], ["Tm", 0.9711, 0.216, 0.2996], ["Tm", 0.4878, 0.5352, 0.6273], ["Al", 0.6331, 0.7348, 0.7314], ["O", 0.5883, 0.3597, 0.2717], ["Al", 0.4777, 0.3024, 0.7841], ["Al", 0.1801, 0.5256, 0.6258], ["Al", 0.1917, 0.6431, 0.1793], ["Tm", 0.3185, 0.7325, 0.8093], ["N", 0.5066, 0.0682, 0.3892], ["O", 0.8777, 0.6996, 0.6896], ["O", 0.2793, 0.8478, 0.6785], ["O", 0.5451, 0.8204, 0.4224], ["N", 0.4965, 0.5067, 0.0633], ["Al", 0.9875, 0.487, 0.2039], ["O", 0.6917, 0.1159, 0.5606], ["O", 0.6396, 0.8469, 0.8429], ["O", 0.2582, 0.0879, 0.2804], ["Tm", 0.9162, 0.8086, 0.3953], ["N", 0.8291, 0.256, 0.4106], ["Al", 0.8739, 0.1138, 0.8175], ["N", 0.8182, 0.452, 0.5925], ["O", 0.3516, 0.4203, 0.3447], ["Al", 0.769, 0.9843, 0.1574], ["N", 0.3112, 0.1984, 0.4818], ["N", 0.0363, 0.836, 0.6129], ["O", 0.3813, 0.4333, 0.769], ["Tm", 0.3478, 0.3935, 0.0381], ["Al", 0.2862, 0.1229, 0.1341], ["Al", 0.3475, 0.5646, 0.399], ["Al", 0.0356, 0.6856, 0.6672], ["N", 0.9052, 0.9654, 0.0766], ["O", 0.5619, 0.3178, 0.4963], ["O", 0.0467, 0.6293, 0.2165], ["Tm", 0.2088, 0.9048, 0.2749], ["O", 0.0077, 0.1136, 0.9027], ["Al", 0.0228, 0.0679, 0.0514], ["Tm", 0.6353, 0.6692, 0.4019], ["O", 0.181, 0.781, 0.1076], ["O", 0.7375, 0.4562, 0.9964], ["Tm", 0.0633, 0.9239, 0.8075], ["Tm", 0.7056, 0.3065, 0.63], ["N", 0.1588, 0.3694, 0.654], ["O", 0.9635, 0.4683, 0.8454], ["Tm", 0.8829, 0.1237, 0.5419], ["Al", 0.1743, 0.91, 0.5817], ["O", 0.0023, 0.2024, 0.1169], ["O", 0.4326, 0.1029, 0.1009], ["O", 0.5702, 0.1959, 0.728], ["O", 0.6511, 0.6359, 0.6081], ["O", 0.2718, 0.2724, 0.1508], ["Tm", 0.0174, 0.31, 0.9667], ["O", 0.3402, 0.2133, 0.7504], ["Al", 0.5407, 0.8737, 0.9564], ["O", 0.8242, 0.6542, 0.4499], ["Tm", 0.1251, 0.5409, 0.9243], ["O", 0.8202, 0.718, 0.0612], ["O", 0.8392, 0.4927, 0.2475], ["Tm", 0.4446, 0.6646, 0.1307], ["O", 0.2963, 0.5756, 0.5419], ["O", 0.8464, 0.9368, 0.5007], ["O", 0.0486, 0.1494, 0.4555], ["Tm", 0.6664, 0.4865, 0.1657], ["N", 0.6792, 0.1084, 0.186], ["Tm", 0.636, 0.0171, 0.7474], ["O", 0.9974, 0.4732, 0.054], ["N", 0.4173, 0.7759, 0.9736], ["Al", 0.2928, 0.8644, 0.0339], ["N", 0.2685, 0.9225, 0.4536], ["Tm", 0.5885, 0.1478, 0.0044], ["O", 0.1742, 0.029, 0.0795], ["O", 0.1671, 0.0336, 0.6824], ["O", 0.9838, 0.787, 0.9163], ["O", 0.25, 0.5596, 0.0681], ["O", 0.4995, 0.3006, 0.9355], ["Tm", 0.5168, 0.9876, 0.2167], ["Al", 0.7986, 0.6037, 0.5964], ["Tm", 0.8095, 0.8797, 0.9297], ["Al", 0.254, 0.3452, 0.7772], ["O", 0.6888, 0.6305, 0.8379], ["Al", 0.708, 0.7674, 0.1555], ["N", 0.8827, 0.2258, 0.7053], ["N", 0.4802, 0.9836, 0.636], ["Tm", 0.9893, 0.7952, 0.1107], ["O", 0.034, 0.8688, 0.2796], ["O", 0.781, 0.8577, 0.2657], ["Tm", 0.3475, 0.0189, 0.7729], ["Tm", 0.9676, 0.3953, 0.6841], ["Al", 0.3403, 0.0628, 0.4081], ["O", 0.7006, 0.8519, 0.6393], ["N", 0.5007, 0.553, 0.439], ["Tm", 0.1683, 0.193, 0.5885], ["N", 0.0492, 0.3832, 0.313], ["O", 0.5883, 0.412, 0.7317]]}, "structure_after_r2scan": {"lattice_angstrom": [[11.447, 0.116, -0.257], [0.116, 11.639, 0.314], [-0.257, 0.314, 11.818]], "sites_fractional": [["N", 0.1989, 0.3666, 0.9148], ["Tm", 0.8908, 0.4438, 0.4177], ["Tm", 0.8467, 0.5819, 0.9392], ["O", 0.0412, 0.5812, 0.5641], ["Tm", 0.5939, 0.4809, 0.8989], ["N", 0.6496, 0.9072, 0.0764], ["Tm", 0.4151, 0.8314, 0.5601], ["Al", 0.4963, 0.4181, 0.3811], ["O", 0.7451, 0.0916, 0.8992], ["N", 0.6103, 0.6658, 0.2087], ["N", 0.8695, 0.974, 0.7549], ["O", 0.3682, 0.8817, 0.1729], ["O", 0.2861, 0.6696, 0.2907], ["O", 0.4742, 0.7016, 0.7165], ["N", 0.1633, 0.6269, 0.7571], ["Tm", 0.4737, 0.1695, 0.5573], ["Tm", 0.6505, 0.2095, 0.3468], ["O", 0.5031, 0.0177, 0.889], ["O", 0.2365, 0.9069, 0.8863], ["Tm", 0.6389, 0.9592, 0.4942], ["Tm", 0.2294, 0.2945, 0.3146], ["Al", 0.859, 0.8638, 0.6464], ["Tm", 0.9579, 0.2071, 0.3042], ["Tm", 0.4905, 0.537, 0.6244], ["Al", 0.6344, 0.7342, 0.7363], ["O", 0.5781, 0.3686, 0.2714], ["Al", 0.4838, 0.2989, 0.7818], ["Al", 0.1806, 0.532, 0.6251], ["Al", 0.1918, 0.6376, 0.1749], ["Tm", 0.3216, 0.7324, 0.8149], ["N", 0.4993, 0.0772, 0.3881], ["O", 0.8775, 0.7029, 0.6797], ["O", 0.2836, 0.8515, 0.6822], ["O", 0.5361, 0.8352, 0.4099], ["N", 0.4994, 0.5121, 0.0468], ["Al", 0.9885, 0.4781, 0.2031], ["O", 0.6858, 0.122, 0.5549], ["O", 0.6396, 0.8421, 0.8498], ["O", 0.2541, 0.072, 0.2755], ["Tm", 0.9199, 0.8087, 0.4057], ["N", 0.824, 0.2633, 0.4188], ["Al", 0.8742, 0.1177, 0.8181], ["N", 0.817, 0.4573, 0.588], ["O", 0.3409, 0.4325, 0.3417], ["Al", 0.7771, 0.9804, 0.1639], ["N", 0.2987, 0.1957, 0.4722], ["N", 0.0344, 0.8454, 0.6171], ["O", 0.3856, 0.4309, 0.7633], ["Tm", 0.3607, 0.384, 0.0336], ["Al", 0.2911, 0.1139, 0.1369], ["Al", 0.339, 0.5718, 0.4016], ["Al", 0.0364, 0.6915, 0.6637], ["N", 0.9107, 0.9633, 0.0845], ["O", 0.552, 0.327, 0.4951], ["O", 0.0485, 0.6172, 0.208], ["Tm", 0.2233, 0.8757, 0.2855], ["O", 0.0072, 0.1132, 0.9084], ["Al", 0.0291, 0.0614, 0.0562], ["Tm", 0.6285, 0.681, 0.3922], ["O", 0.181, 0.7764, 0.1004], ["O", 0.743, 0.4533, 0.0047], ["Tm", 0.0618, 0.9241, 0.8043], ["Tm", 0.7053, 0.3092, 0.6221], ["N", 0.1548, 0.376, 0.6518], ["O", 0.9632, 0.4692, 0.8521], ["Tm", 0.879, 0.1179, 0.5534], ["Al", 0.1727, 0.9175, 0.5835], ["O", 0.0162, 0.192, 0.1241], ["O", 0.439, 0.0952, 0.1055], ["O", 0.5716, 0.1956, 0.7211], ["O", 0.6461, 0.6465, 0.6054], ["O", 0.2781, 0.2647, 0.1456], ["Tm", 0.0286, 0.3049, 0.9744], ["O", 0.3411, 0.214, 0.7467], ["Al", 0.5414, 0.877, 0.9572], ["O", 0.8163, 0.6605, 0.4461], ["Tm", 0.1279, 0.539, 0.9241], ["O", 0.8166, 0.7198, 0.0602], ["O", 0.8413, 0.4938, 0.2447], ["Tm", 0.4357, 0.6634, 0.1201], ["O", 0.2983, 0.5799, 0.5438], ["O", 0.8347, 0.9359, 0.5003], ["O", 0.0359, 0.1342, 0.4601], ["Tm", 0.6649, 0.4894, 0.1632], ["N", 0.6927, 0.104, 0.2037], ["Tm", 0.6381, 0.0178, 0.7481], ["O", 0.0046, 0.4623, 0.0581], ["N", 0.4147, 0.7872, 0.9748], ["Al", 0.2847, 0.877, 0.0342], ["N", 0.2672, 0.9203, 0.4605], ["Tm", 0.5945, 0.1313, 0.0106], ["O", 0.1869, 0.0191, 0.0703], ["O", 0.165, 0.0393, 0.6766], ["O", 0.9812, 0.7929, 0.9199], ["O", 0.2567, 0.554, 0.0749], ["O", 0.5092, 0.2937, 0.9334], ["Tm", 0.5204, 0.9736, 0.232], ["Al", 0.7945, 0.6091, 0.5909], ["Tm", 0.8117, 0.8893, 0.9338], ["Al", 0.2565, 0.3462, 0.7742], ["O", 0.6969, 0.6236, 0.8343], ["Al", 0.708, 0.7689, 0.1513], ["N", 0.8831, 0.2308, 0.7056], ["N", 0.4806, 0.9842, 0.6336], ["Tm", 0.9891, 0.7885, 0.1193], ["O", 0.0445, 0.8446, 0.2882], ["O", 0.7883, 0.8464, 0.2621], ["Tm", 0.3468, 0.019, 0.7686], ["Tm", 0.9658, 0.4014, 0.6934], ["Al", 0.3333, 0.0604, 0.4068], ["O", 0.6955, 0.8545, 0.6482], ["N", 0.4968, 0.5616, 0.4344], ["Tm", 0.1609, 0.2013, 0.5816], ["N", 0.0472, 0.3698, 0.3148], ["O", 0.5948, 0.4087, 0.7296]]}, "run_times": ["r²SCAN and HSE06 on the channel's crystal in our DFT code (8 atoms): 279 s on 16 vCPUs (AMD EPYC).", "melt, quench and vibrations of the glass with PET-MAD, 6 runs (115 atoms): 2,224 to 2,923 s each on 4 vCPUs (AMD EPYC).", "r²SCAN relaxation of the glass in our DFT code, 6 runs (115 atoms): 216 to 487 s each on 16 vCPUs (AMD EPYC, Intel Xeon).", "levels of the glass in our DFT code, once with HSE06 and twice with dielectric-dependent PBE0, 6 runs (115 atoms): 228 to 716 s each on 16 vCPUs (AMD EPYC, Intel Xeon).", "melt and quench of the insulator on the channel with PET-MAD, 10 runs (253 atoms): 546 to 1,630 s each on 16 vCPUs (AMD EPYC, Intel Xeon).", "r²SCAN relaxation of the stack in our DFT code, 10 runs (253 atoms): 312 to 1,015 s each on 16 vCPUs (Intel Xeon)."]}